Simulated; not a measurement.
{"title": "NH₃(g) + CH₃* → NH₂* + CH₄(g), at a surface Ga atom on GaN(10-10)", "sort": "exchange with a surface group", "process": "epitaxy on GaN from the vapour, or its doping, pretreatment or contamination", "equation": "NH₃(g) + CH₃* → NH₂* + CH₄(g)", "surface": "GaN(10-10): the unreconstructed m-plane. It is clean but for the reacting site. The site is two bonded surface atoms (Ga and N), of which the first bears CH₃ and the second H. The step takes place at the first of those two atoms. In the equation, * marks a group on the surface.", "molecules": ["ammonia"], "series": [{"series": "exchange with a surface group, as the reaction changes (crystal: GaN; face: (10-10); cover of the other sites: none; other atom's group: H; at a surface Ga atom)", "what_changes": "the reaction", "here": "NH₃(g) + CH₃* → NH₂* + CH₄(g)"}, {"series": "exchange with a surface group, as the crystal changes (reaction: NH₃(g) + CH₃* → NH₂* + CH₄(g); face: (10-10); cover of the other sites: none; other atom's group: H)", "what_changes": "the crystal", "here": "GaN, at a surface Ga atom"}, {"series": "exchange with a surface group, as the face changes (reaction: NH₃(g) + CH₃* → NH₂* + CH₄(g); crystal: GaN; cover of the other sites: none; other atom's group: H; at a surface Ga atom)", "what_changes": "the face", "here": "(10-10)"}, {"series": "exchange with a surface group, as the site's atoms change (reaction: NH₃(g) + CH₃* → NH₂* + CH₄(g); crystal: GaN; face: (10-10); cover of the other sites: none; other atom's group: H)", "what_changes": "the site's atoms", "here": "at a surface Ga atom"}, {"series": "exchange with a surface group, as the strain changes (reaction: NH₃(g) + CH₃* → NH₂* + CH₄(g); crystal: GaN; face: (10-10); cover of the other sites: none; other atom's group: H; at a surface Ga atom)", "what_changes": "the strain", "here": "none"}, {"series": "exchange with a surface group, as a guest atom changes (reaction: NH₃(g) + CH₃* → NH₂* + CH₄(g); crystal: GaN; face: (10-10); cover of the other sites: none; other atom's group: H; at a surface Ga atom)", "what_changes": "a guest atom", "here": "none"}], "method": {"slab": "The slab has 6 atomic layers, and was built at the bulk's r²SCAN+rVV10 lattice constants. Its lowest two layers are held, as is the underside's ending of H. The top's reconstruction and cover were chosen, and weren't tested against others. For this record DFT relaxed all but the 48 held atoms of the slab's 117 (Ga₄₈CH₂₀N₄₈), in a periodic cell of 12.71 by 10.35 Å at 90° (1.32 nm²) that is 25 Å high.", "dft": "Plane-wave PAW DFT in our DFT code, with a cutoff of 510 eV (around which the plane waves fade out), a 2×2 mesh of k-points shifted from Γ by 0.5 and 0.5 of a step, Gaussian smearing of 0.02 eV and a dipole correction. Each gas is one molecule in a box, at the same cutoff. Structures were converged on r²SCAN+rVV10's own forces, to 0.03 eV/Å unless a doubt says otherwise, by our optimiser, in which a learned potential only chooses the next point. Each energy is then a single point with a search for lower electronic states, magnetic ones included. The values in HSE06-D3(BJ), rev-vdW-DF2, RPBE and ωB97M-V are such single points on r²SCAN+rVV10's structures, and not those methods' own minima or saddles. RPBE has no dispersion term, so can put a state that dispersion binds, as it does a large adsorbed molecule, far too high.", "search": "Paths were searched with the potential PET-MAD (PET-MAD-S 1.6, learned from r²SCAN without spin), with D3(BJ) added. From 1 choice of reacting atoms it relaxed 102 poses with the bonds half made, tried to climb from 8 of them to saddles, and drove the bonds from 10 other starts, and found 9 paths, repeats included. 3 of the lowest paths were then tried in DFT. The record gives one that runs downhill from the gas if there is one, and otherwise the lowest, preferring those without side reactions. Each saddle has a negative curvature in DFT, and was followed down on both sides. A lower path, or another reaction altogether, may exist. Any barrier between the gas and the path's start wasn't searched for in DFT.", "zero_point_terms": "They are harmonic, from the vibrations of 13 atoms at and around the reacting bonds, with all the others held. Each is for r²SCAN+rVV10's own states, and needn't suit a method whose value is between others.", "warnings": "The optimiser's points go through the program's interface for dynamics, which can warn of a trajectory's energy whenever the search jumps to an unrelated structure. A real change of electronic state at a given structure shows against its single point, and is then listed as a doubt."}, "known_errors": ["This sort of step hasn't been checked against measurements. Where 17 of our saddles' energies from the gas were set against experiments, mostly for small molecules on silicon and metals, r²SCAN+rVV10 was off by 0.38 eV on average (70% of their mean size), and too low in 16. On the same structures the error was 0.30 eV (55%) in rev-vdW-DF2, 0.28 eV (51%) in RPBE.", "In 94 random steps of this kind, a second search with two to four times the tries found a path more than 0.1 eV lower, or one with no barrier, in 6, where barriers averaged 1.0 eV. Six slower ones hadn't ended, and neither search can find a mechanism that wasn't among its routes.", "On our structures, mostly of non-metals, VASP's single points repeated 133 of r²SCAN+rVV10's barriers to 0.008 eV on average (1% of their mean size), and 159 reaction energies to 0.012 eV (1%). A finer k-mesh moved such values by under 0.01 eV on average (under 1%), and by 0.17 eV at most.", "Energies are electronic ones, extrapolated to no smearing, with no zero-point, thermal or entropy terms and no spin–orbit coupling. They hold for this slab and coverage, and the slab's size wasn't varied for this case."], "doubts": ["Some of these results are doubtful; see the notes after them."], "reacting_bonds": {"site_and_mechanism": "the molecule's H atom bonds to the surface group's C atom, and the rest of the molecule stays on the surface", "bonds_to_form": ["H119–C114"], "bonds_to_break": ["N118–H119", "Ga2–C114"], "pairs_that_the_search_drew_together": ["N118–Ga2"]}, "outcome": "One saddle was found on the path.", "values": [{"quantity": "barrier, for a later part of the step", "definition": "The energy of the saddle less that of the adsorbed complex. The path itself starts 0.39 eV above the latter, and no barrier between those two was calculated.", "eV": {"r²SCAN+rVV10": 1.5, "HSE06-D3(BJ)": 1.57, "rev-vdW-DF2": 1.47, "RPBE": 1.49, "ωB97M-V": 1.68}, "agreement": "The slab's 4 methods with dispersion span 0.21 eV, or 14% of r²SCAN+rVV10's value.", "zero_point_term_to_add_eV": {"r²SCAN+rVV10": -0.15}}, {"quantity": "saddle's energy from the gas, for a later part of the step", "definition": "The energy of the saddle less that of the reactants apart. It's negative where the saddle lies below the gas's level.", "eV": {"r²SCAN+rVV10": -0.19, "HSE06-D3(BJ)": -0.1, "rev-vdW-DF2": -0.06, "RPBE": 0.49, "ωB97M-V": 0.02}, "agreement": "The slab's 4 methods with dispersion lie on both sides of zero, and span 0.21 eV, or 111% of r²SCAN+rVV10's value. RPBE, without dispersion, has the opposite sign to r²SCAN+rVV10.", "zero_point_term_to_add_eV": {"r²SCAN+rVV10": -0.02}}, {"quantity": "reverse barrier, for a part of the step", "definition": "The energy of the saddle less that of the path's end.", "eV": {"r²SCAN+rVV10": 0.56, "HSE06-D3(BJ)": 0.59, "rev-vdW-DF2": 0.56, "RPBE": 0.73, "ωB97M-V": 0.76}, "agreement": "The slab's 4 methods with dispersion span 0.20 eV, or 36% of r²SCAN+rVV10's value.", "zero_point_term_to_add_eV": {"r²SCAN+rVV10": -0.07}}, {"quantity": "adsorption energy", "definition": "The energy of the adsorbed complex less that of the reactants apart. It's negative where the gas binds, before it reacts. Only places near the reacting sites were searched.", "eV": {"r²SCAN+rVV10": -1.69, "HSE06-D3(BJ)": -1.67, "rev-vdW-DF2": -1.52, "RPBE": -0.99, "ωB97M-V": -1.66}, "agreement": "The slab's 4 methods with dispersion agree on the sign, and span 0.17 eV, or 10% of r²SCAN+rVV10's value. RPBE, without dispersion, has the same sign as r²SCAN+rVV10.", "zero_point_term_to_add_eV": {"r²SCAN+rVV10": 0.13}}, {"quantity": "reaction energy", "definition": "The energy of the products apart less that of the reactants apart. It's negative where the step releases energy. The surface after was relaxed from this path's end, and may not be in its lowest form.", "eV": {"r²SCAN+rVV10": -0.45, "HSE06-D3(BJ)": -0.39, "rev-vdW-DF2": -0.41, "RPBE": -0.4, "ωB97M-V": -0.42}, "agreement": "The slab's 4 methods with dispersion agree on the sign, and span 0.06 eV, or 13% of r²SCAN+rVV10's value. RPBE, without dispersion, has the same sign as r²SCAN+rVV10.", "zero_point_term_to_add_eV": {"r²SCAN+rVV10": 0.0}}, {"quantity": "reaction energy to the lowest product found", "definition": "The same equation's energy, to the lowest product of a separate search over sites and conformers, which a learned potential proposed and DFT relaxed. No path to that product was calculated. This case's series take this value. In it Ga2 is bonded to N22, N6, N23 and N118; N118 is bonded to H121, H120, Ga2 and Ga1.", "eV": {"r²SCAN+rVV10": -0.53, "HSE06-D3(BJ)": -0.42, "rev-vdW-DF2": -0.53, "RPBE": -0.47, "ωB97M-V": -0.46}, "agreement": "The slab's 4 methods with dispersion agree on the sign, and span 0.11 eV, or 21% of r²SCAN+rVV10's value. RPBE, without dispersion, has the same sign as r²SCAN+rVV10."}, {"quantity": "reaction energy before anything leaves", "definition": "The energy of the path's end less that of the reactants apart.", "eV": {"r²SCAN+rVV10": -0.75, "HSE06-D3(BJ)": -0.7, "rev-vdW-DF2": -0.62, "RPBE": -0.24, "ωB97M-V": -0.74}, "agreement": "The slab's 4 methods with dispersion agree on the sign, and span 0.13 eV, or 17% of r²SCAN+rVV10's value. RPBE, without dispersion, has the same sign as r²SCAN+rVV10.", "zero_point_term_to_add_eV": {"r²SCAN+rVV10": 0.04}}, {"quantity": "desorption energy of what leaves", "definition": "The energy of the products apart less that of the path's end. It includes the surface's relaxation afterwards, and no barrier to it was searched for.", "eV": {"r²SCAN+rVV10": 0.3, "HSE06-D3(BJ)": 0.31, "rev-vdW-DF2": 0.21, "RPBE": -0.16, "ωB97M-V": 0.32}, "agreement": "The slab's 4 methods with dispersion agree on the sign, and span 0.11 eV, or 37% of r²SCAN+rVV10's value. RPBE, without dispersion, has the opposite sign to r²SCAN+rVV10.", "zero_point_term_to_add_eV": {"r²SCAN+rVV10": -0.04}}], "notes": ["No rate is given, since the barrier or the vibrations that were calculated don't support one."], "states": {"about": "All of these are r²SCAN+rVV10's, unless a key names another method. An atom's number is its place in the cell, and a bonded neighbour is any atom within about 1.3 times the sum of the covalent radii, which at a saddle can be a mere contact. Energies count from the surface before the step, with any arriving gas far away. An imaginary wavenumber is from DFT's curvature along a direction that the optimiser's model gave, so its size is a lower limit. Stiff vibrations are the harmonic ones above 1300 cm⁻¹, of the atoms around the reacting bonds alone. A slab's gap and edges are those of the whole thin slab at its k-points, surface states and underside included, so they aren't the material's own. Those points omit Γ, so they can overstate even the slab's gap, and serve only to compare states. Where a molecule has no bound empty level, its LUMO is a state of its box. The dipole is the whole cell's, and is positive where its positive end is on top.", "in_order": [{"state": "the surface before the step", "is": "a minimum", "lengths_Å": {"Ga2–C114": 1.95}, "stiff_vibrations_per_cm": [1452, 1461, 3015, 3086, 3127, 3447], "bonded_neighbours_Å": {"Ga2": "C114 1.95, N22 1.98, N23 1.98, N6 1.99", "C114": "H115 1.09, H117 1.09, H116 1.09, Ga2 1.95"}, "bader_charges_e": {"Ga2": 1.57, "C114": -0.42}, "gap_eV": {"r²SCAN+rVV10": 2.69, "HSE06-D3(BJ)": 3.51}, "band_edges_from_the_vacuum_eV": {"r²SCAN+rVV10": {"highest_filled": -5.79, "lowest_empty": -3.1}, "HSE06-D3(BJ)": {"highest_filled": -6.22, "lowest_empty": -2.71}}, "dipole_e_Å": 0.22}, {"state": "the arriving gas", "is": "a molecule of NH₃", "lengths_Å": {"N118–H119": 1.01}, "stiff_vibrations_per_cm": [1670, 1671, 3473, 3592, 3595], "bonded_neighbours_Å": {"N118": "H119 1.01, H120 1.01, H121 1.01", "H119": "N118 1.01"}, "bader_charges_e": {"N118": -1.05, "H119": 0.35}, "homo_lumo_gap_eV": {"r²SCAN+rVV10": 6.23, "HSE06-D3(BJ)": 6.76}}, {"state": "the adsorbed complex", "is": "a minimum off the path, the lowest that was found with the gas whole, which may lie at another site", "energy_eV": -1.69, "lengths_Å": {"N118–H119": 1.05, "N118–Ga3": 2.04, "H119–N15": 1.89}, "bonded_neighbours_Å": {"Ga3": "N7 1.86, N23 1.94, N24 1.96, N118 2.04", "N15": "Ga11 1.82, Ga20 1.91, Ga19 1.92", "N118": "H121 1.01, H120 1.02, H119 1.05, Ga3 2.04", "H119": "N118 1.05"}, "bader_charges_e": {"Ga3": 1.67, "N15": -1.6, "N118": -1.2, "H119": 0.48, "sum over the atoms from the gas": 0.1}, "gap_eV": {"r²SCAN+rVV10": 2.63, "HSE06-D3(BJ)": 3.46}, "dipole_e_Å": 0.67, "other_bonds_since_the_reactants": "Ga3–N118 formed"}, {"state": "the path's start", "is": "a minimum", "energy_eV": -1.3, "lengths_Å": {"H119–C114": 2.39, "N118–H119": 1.02, "Ga2–C114": 3.89, "N118–Ga2": 2.02}, "other_bonds_since_the_reactants": "Ga3–C114 formed"}, {"state": "the saddle", "is": "a saddle", "energy_eV": -0.19, "lengths_Å": {"H119–C114": 1.32, "N118–H119": 1.45, "Ga2–C114": 3.85, "N118–Ga2": 1.91}, "angles_deg": {"N118–H119–C114": 163, "Ga2–C114–H119": 19}, "imaginary_wavenumber_per_cm": 1113, "bonded_neighbours_Å": {"Ga2": "N118 1.91, N23 1.93, N22 1.94, N6 1.95", "C114": "H116 1.09, H117 1.09, H115 1.10, H119 1.32, Ga3 2.21", "N118": "H121 1.01, H120 1.02, Ga2 1.91", "H119": "C114 1.32"}, "bader_charges_e": {"Ga2": 1.7, "C114": -0.44, "N118": -1.25, "H119": 0.37}, "gap_eV": {"r²SCAN+rVV10": 2.54, "HSE06-D3(BJ)": 3.38}, "dipole_e_Å": 0.6, "other_bonds_since_the_reactants": "Ga3–C114 formed"}, {"state": "the path's end", "is": "a minimum", "energy_eV": -0.75, "lengths_Å": {"H119–C114": 1.1, "N118–H119": 2.68, "Ga2–C114": 4.57, "N118–Ga2": 1.85}, "bonded_neighbours_Å": {"Ga2": "N118 1.85, N23 1.96, N6 1.97, N22 1.97", "C114": "H115 1.09, H117 1.09, H116 1.09, H119 1.10", "N118": "H121 1.01, H120 1.01, Ga2 1.85", "H119": "C114 1.10"}, "bader_charges_e": {"Ga2": 1.7, "C114": -0.06, "N118": -1.3, "H119": 0.01}, "gap_eV": {"r²SCAN+rVV10": 2.71, "HSE06-D3(BJ)": 3.54}, "dipole_e_Å": 0.36}, {"state": "the surface after the step", "is": "a minimum", "lengths_Å": {"N118–Ga2": 1.85}, "stiff_vibrations_per_cm": [1558, 3449, 3497, 3594], "bonded_neighbours_Å": {"Ga2": "N118 1.85, N23 1.96, N6 1.97, N22 1.97", "N118": "H121 1.01, H120 1.01, Ga2 1.85"}, "bader_charges_e": {"Ga2": 1.71, "N118": -1.3}, "gap_eV": {"r²SCAN+rVV10": 2.67, "HSE06-D3(BJ)": 3.51}, "band_edges_from_the_vacuum_eV": {"r²SCAN+rVV10": {"highest_filled": -5.8, "lowest_empty": -3.12}, "HSE06-D3(BJ)": {"highest_filled": -6.24, "lowest_empty": -2.73}}, "dipole_e_Å": 0.22}, {"state": "the leaving gas", "is": "a molecule of CH₄", "lengths_Å": {"H119–C114": 1.09}, "bonded_neighbours_Å": {"C114": "H119 1.09, H117 1.09, H115 1.09, H116 1.09", "H119": "C114 1.09"}, "bader_charges_e": {"C114": 0.02, "H119": -0.01}, "homo_lumo_gap_eV": {"r²SCAN+rVV10": 9.73, "HSE06-D3(BJ)": 10.18}}]}, "structures": {"about": "Positions in Å of the reacting groups and the atoms that hold them, with the vacuum along +z. The slab is periodic in its plane, so two bonded atoms may be printed a cell apart. The minima and saddles are r²SCAN+rVV10's.", "the path's start": "Ga2 4.79 2.56 13.82; Ga3 7.95 2.64 14.06; N6 4.77 4.48 13.88; N22 3.18 1.92 12.98; N23 6.37 1.94 13.00; C114 8.00 1.96 15.92; H115 9.04 1.94 16.26; H116 7.47 2.63 16.61; H117 7.63 0.93 16.01; N118 4.77 1.63 15.61; H119 5.63 1.77 16.14; H120 4.74 0.63 15.28; H121 3.97 1.80 16.22", "the saddle": "Ga2 4.79 2.55 13.89; Ga3 7.91 2.65 13.90; N6 4.76 4.50 13.86; N22 3.19 1.93 13.00; N23 6.36 1.93 12.96; C114 7.96 1.95 16.00; H115 9.00 1.95 15.64; H116 7.93 2.71 16.78; H117 7.85 0.94 16.40; N118 5.24 1.94 15.65; H119 6.69 2.01 15.63; H120 5.01 0.95 15.72; H121 4.84 2.42 16.45", "the path's end": "Ga2 4.78 2.53 13.99; Ga3 7.92 2.70 13.70; N6 4.77 4.50 13.87; N22 3.20 1.93 12.99; N23 6.34 1.93 12.99; C114 8.66 1.91 16.32; H115 9.24 1.05 15.98; H116 9.16 2.85 16.08; H117 8.54 1.87 17.40; N118 4.97 2.03 15.76; H119 7.65 1.87 15.91; H120 4.81 1.04 15.90; H121 4.42 2.53 16.45"}, "notes_on_the_results": {"doubts": ["At the path's start Ga2–C114 parted already. No saddle was located for that, and one may lie higher.", "In the adsorbed complex, from which the barrier counts, the gas is bonded to Ga3 and not to the reacting site. It binds there by 1.69 eV in r²SCAN+rVV10, so much of that value may be its release, and not the reaction's own barrier."]}, "run_times": ["relaxations with the learned potential PET-MAD and D3(BJ) (117 atoms): 31 s on 8 vCPUs (Intel Xeon).", "search for the step's paths with the learned potential PET-MAD and D3(BJ), 2 runs (121 atoms): 1,016 to 3,488 s each on 16 vCPUs (AMD EPYC, Intel Xeon).", "r²SCAN+rVV10 relaxation in our DFT code, with the learned potential PET-MAD choosing the steps, 7 runs (116 to 121 atoms): 65 to 302 s each on 16 vCPUs (AMD EPYC, AMD EPYC 9755, Intel Xeon, Intel Xeon 6975P-C).", "r²SCAN+rVV10 single point in our DFT code, with a search for lower electronic states, 10 runs (116 to 121 atoms): 102 to 352 s each on 16 vCPUs (AMD EPYC, Intel Xeon).", "r²SCAN+rVV10 relaxation of a molecule in our DFT code, with the learned potential PET-MAD choosing the steps, 2 runs (4 to 5 atoms): 12 to 154 s each on 8 vCPUs (AMD EPYC, Intel Xeon).", "r²SCAN+rVV10 single point of a molecule in our DFT code, with a search for lower electronic states, 2 runs (4 to 5 atoms): 13 to 50 s each on 8 vCPUs (AMD EPYC, Intel Xeon).", "r²SCAN+rVV10 search for saddles and their ends in our DFT code, with the learned potential PET-MAD choosing the steps (121 atoms): 2,175 s on 16 vCPUs (AMD EPYC 9755).", "search for the lowest product with the learned potential PET-MAD and D3(BJ), 2 runs (121 atoms): 189 to 249 s each on 16 vCPUs (AMD EPYC).", "rev-vdW-DF2 single point in our DFT code, with a search for lower electronic states, 2 runs (116 to 117 atoms): 71 to 119 s each on 16 vCPUs (AMD EPYC).", "RPBE single point in our DFT code, with a search for lower electronic states, 2 runs (116 to 117 atoms): 79 to 111 s each on 16 vCPUs (AMD EPYC, Intel Xeon).", "HSE06-D3(BJ) single point in our DFT code, with a search for lower electronic states (116 atoms): 23 s on one H100.", "ωB97M-V single point in our DFT code, with a search for lower electronic states (116 atoms): 67 s on one H100.", "rev-vdW-DF2 single point of a molecule in our DFT code, with a search for lower electronic states, 2 runs (4 to 5 atoms): 10 to 37 s each on 8 vCPUs (AMD EPYC, Intel Xeon).", "RPBE single point of a molecule in our DFT code, with a search for lower electronic states, 2 runs (4 to 5 atoms): 6 to 31 s each on 8 vCPUs (AMD EPYC, Intel Xeon).", "HSE06-D3(BJ) single point of a molecule in our DFT code, with a search for lower electronic states, 2 runs (4 to 5 atoms): 11 to 24 s each on 8 vCPUs (AMD EPYC, Intel Xeon).", "ωB97M-V single point of a molecule in our DFT code, with a search for lower electronic states, 2 runs (4 to 5 atoms): 32 to 60 s each on 8 vCPUs (AMD EPYC, Intel Xeon).", "HSE06-D3(BJ) single point in our DFT code, with a search for lower electronic states (117 atoms): 31 s on one H200.", "ωB97M-V single point in our DFT code, with a search for lower electronic states (117 atoms): 67 s on one H200.", "rev-vdW-DF2 single points on 4 structures in our DFT code, with a search for lower electronic states (121 atoms): 456 s on 16 vCPUs (Intel Xeon).", "RPBE single points on 4 structures in our DFT code, with a search for lower electronic states (121 atoms): 553 s on 16 vCPUs (Intel Xeon).", "HSE06-D3(BJ) single points on 4 structures in our DFT code, with a search for lower electronic states (121 atoms): 7,569 s on 16 vCPUs (Intel Xeon).", "ωB97M-V single points on 4 structures in our DFT code, with a search for lower electronic states (121 atoms): 31,893 s on 16 vCPUs (Intel Xeon).", "r²SCAN+rVV10 force constants by finite differences in our DFT code, 5 runs (116 to 121 atoms): 1,011 to 1,964 s each on 16 vCPUs (AMD EPYC, Intel Xeon).", "r²SCAN+rVV10 force constants by finite differences in our DFT code, 2 runs (4 to 5 atoms): 40 to 122 s each on 8 vCPUs (AMD EPYC, Intel Xeon)."]}